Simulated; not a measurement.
{"formula": "La2Ga7Al", "space_group": "P-4m2", "property": "optical response and colour of a metal", "method": {"name": "r²SCAN", "program": "dft", "known_error": "In our tests on 21 metals, its reflectance near 633 nm missed the measured one by 4 percentage points in the median, but by 19 to 28 in copper, TiN and AuAl₂, and in an earlier test by 38 in VN."}, "notes": ["The spectrum is that of independent particles, without local fields or spin–orbit coupling. The free electrons' damping isn't calculated, but taken as 0.1 eV. The transitions between bands are smeared by 0.1 eV, and their lifetimes, which would smooth peaks and dips, are left out.", "A reflectance is a flat surface's at normal incidence, and the colour is that of its mirror reflection in daylight. They and ε are means over polarisations. The film is free-standing and has that mean ε, and the sunlight is AM1.5G. The sphere is far smaller than the wavelength, and a value for a range is a mean over photon energy. The dip is the lowest clear local minimum from 390 to 750 nm, and its place is only rough.", "r²SCAN misplaces the f levels of La, so the transitions from or to them are unreliable.", "The lowest plasmon is taken as the first energy at which ε₁ rises through zero with an ε₂ under 2, or under 5 if that zero is sharp. The strongest peak of energy loss can lie far higher. Over 8 eV ε₁ often grazes zero, so the plasmon can be many eV wide, and another zero could have counted. Its energy hasn't been tested against measurement."], "structure": {"cell": {"a": 4.448, "c": 10.319}, "sites": [["La", "2g", 0, 0.5, 0.2476], ["Ga", "1a", 0, 0, 0], ["Ga", "1b", 0.5, 0.5, 0], ["Ga", "1c", 0.5, 0.5, 0.5], ["Ga", "2g", 0, 0.5, 0.6306], ["Ga", "2g", 0, 0.5, 0.8714], ["Al", "1d", 0, 0, 0.5]], "relaxed_in": "r²SCAN", "starting_structure": "a calculated one from the Alexandria database"}, "values": {"unscreened_plasma_energy_of_free_electrons_eV": 4.63, "least_unscreened_plasma_energy_over_polarisations_eV": 3.48, "polarisation_of_plasmon_and_onset": "across c", "lowest_plasmon_eV": 13.47, "interband_onset_eV": null, "reflectance_percent": {"450 nm": 62, "550 nm": 62, "633 nm": 63, "650 nm": 63}, "permittivity_at_633_nm": {"ε1": -5.5, "ε2": 28}, "dip_in_reflectance": {"wavelength_nm": 510, "reflectance_percent": 61}, "interband_ε2": {"0.5 eV": 70, "0.75 eV": 71, "1 eV": 51, "1.25 eV": 40, "1.5 eV": 37, "2 eV": 27, "3 eV": 19, "5 eV": 6.0}, "plasmonic_quality_−ε1/ε2_at_633_nm": 0.2, "colour_CIELAB": {"L*": 83, "a*": 1, "b*": 0, "C*": 1}, "sunlight_absorbed_by_an_opaque_piece_percent": 34, "daylight_through_a_10_nm_film_percent": 16, "width_of_hyperbolic_range_eV": 0.0, "absorption_of_a_small_sphere_in_water_um2_per_um3": {"400 to 700 nm": 11, "700 to 1350 nm": 3.5}, "mean_interband_ε2_from_800_to_2500_nm": 53}, "ground_state": {"method": "r²SCAN", "program": "dft", "energy_above_hull_meV_per_atom": 15, "magnetic_order": "none"}, "notes_on_the_results": {"notes": ["The free electrons' plasma energy is 4.63 eV (5.1 across c and 3.5 along c). The plasmon is given for light polarised across c, where the crystal conducts best. With the transitions between bands, the lowest plasmon lies at 13.47 eV, where that polarisation's ε₁ rises through zero and ε₂, with the free electrons' part, is 0.15.", "For light polarised across c, the ε₂ of the transitions between bands is already over 1 at 0.3 eV, the lowest energy that is looked at, so no onset is given. A clear window, in which it stays under 1 just above the plasmon, is looked for only where the plasmon lies under 5 eV.", "At 633 nm, depending on the polarisation, it reflects 64% across c and 60% along c, a contrast of 4 points.", "The absorption of a small sphere of it in water has no strong, clear peak between 0.5 and 5 eV, but rises to 77 μm² per μm³ by 5 eV. The sphere's plasmon needs ε₁ near −3.5 and a small ε₂.", "From 0.53 eV to 1.95 eV, ε₁ is negative for one polarisation and positive for another. But to count as hyperbolic it has to be larger in size than ε₂ in both, and no such range is 0.05 eV wide. Within that stretch it comes nearest at 1.32 eV, where ε is −13 + 41i across c and 8.4 + 38i along c."]}, "run_times": {"this_property": ["r²SCAN single point with independent-particle optics (10 atoms, 294 k-points, 147-point k-mesh for the optics, 143 bands, k·p interpolation between the k-points): 94 s on 4 vCPUs (AMD EPYC)."]}}